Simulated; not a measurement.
{"formula": "VRhB3", "space_group": "Cmcm", "property": "optical response and colour of a metal", "method": {"name": "r²SCAN", "program": "dft", "known_error": "In our tests on 21 metals, its reflectance near 633 nm missed the measured one by 4 percentage points in the median, but by 19 to 28 in copper, TiN and AuAl₂, and in an earlier test by 38 in VN."}, "notes": ["The spectrum is that of independent particles, without local fields or spin–orbit coupling. The free electrons' damping isn't calculated, but taken as 0.1 eV. The transitions between bands are smeared by 0.1 eV, and their lifetimes, which would smooth peaks and dips, are left out.", "A reflectance is a flat surface's at normal incidence, and the colour is that of its mirror reflection in daylight. They and ε are means over polarisations. The film is free-standing and has that mean ε, and the sunlight is AM1.5G. The sphere is far smaller than the wavelength, and a value for a range is a mean over photon energy. The dip is the lowest clear local minimum from 390 to 750 nm, and its place is only rough.", "The lowest plasmon is taken as the first energy at which ε₁ rises through zero with an ε₂ under 2, or under 5 if that zero is sharp. The strongest peak of energy loss can lie far higher. Over 8 eV ε₁ often grazes zero, so the plasmon can be many eV wide, and another zero could have counted. Its energy hasn't been tested against measurement."], "structure": {"cell": {"a": 3.128, "b": 18.052, "c": 3.046}, "sites": [["V", "4c", 0, 0.0709, 0.25], ["Rh", "4c", 0, 0.7993, 0.25], ["B", "4c", 0, 0.3811, 0.25], ["B", "4c", 0, 0.4764, 0.25], ["B", "4c", 0, 0.6729, 0.25]], "relaxed_in": "r²SCAN", "starting_structure": "a calculated one from the Open Quantum Materials Database"}, "values": {"unscreened_plasma_energy_of_free_electrons_eV": 3.76, "least_unscreened_plasma_energy_over_polarisations_eV": 2.86, "polarisation_of_plasmon_and_onset": "along a", "lowest_plasmon_eV": 23.46, "interband_onset_eV": null, "reflectance_percent": {"450 nm": 54, "550 nm": 52, "633 nm": 54, "650 nm": 54}, "permittivity_at_633_nm": {"ε1": 4.2, "ε2": 24}, "dip_in_reflectance": {"wavelength_nm": 510, "reflectance_percent": 49}, "interband_ε2": {"0.5 eV": 47, "0.75 eV": 43, "1 eV": 40, "1.25 eV": 33, "1.5 eV": 25, "2 eV": 24, "3 eV": 17, "5 eV": 9.3}, "colour_CIELAB": {"L*": 77, "a*": 4, "b*": -1, "C*": 4}, "sunlight_absorbed_by_an_opaque_piece_percent": 44, "daylight_through_a_10_nm_film_percent": 22, "width_of_hyperbolic_range_eV": 0.0, "absorption_of_a_small_sphere_in_water_um2_per_um3": {"400 to 700 nm": 12, "700 to 1350 nm": 4.6}, "mean_interband_ε2_from_800_to_2500_nm": 37}, "ground_state": {"method": "r²SCAN", "program": "dft", "energy_above_hull_meV_per_atom": 48, "magnetic_order": "none"}, "notes_on_the_results": {"notes": ["The free electrons' plasma energy is 3.76 eV (4.2 along a, 2.9 along b and 4.1 along c). The plasmon is given for light polarised along a, where the crystal conducts best. That polarisation's ε₁ first rises through zero at 0.75 eV, but with an ε₂ of 50 that is too damped to count as a plasmon. The lowest zero that is sharp, or has little loss, is the plasmon at 23.46 eV.", "Up to 8 eV, the mean ε₂ of the transitions between bands has a local peak of 23 at 2.7 eV. For light polarised along a, the ε₂ of the transitions between bands is already over 1 at 0.3 eV, the lowest energy that is looked at, so no onset is given. A clear window, in which it stays under 1 just above the plasmon, is looked for only where the plasmon lies under 5 eV.", "At 633 nm, depending on the polarisation, it reflects 56% along a, 56% along b and 49% along c, a contrast of 7 points.", "The absorption of a small sphere of it in water has no strong, clear peak between 0.5 and 5 eV, but rises to 45 μm² per μm³ by 5 eV. The sphere's plasmon needs ε₁ near −3.5 and a small ε₂.", "From 3.71 eV to 6.51 eV, ε₁ is negative for one polarisation and positive for another, and that is the widest of several such stretches. But to count as hyperbolic it has to be larger in size than ε₂ in both, and no such range is 0.05 eV wide. Within that stretch it comes nearest at 5.08 eV, where ε is −3.2 + 8.8i along a, 4.1 + 11i along b and 1.5 + 8.1i along c."]}, "run_times": {"this_property": ["r²SCAN single point with independent-particle optics (10 atoms, 704 k-points, 176-point k-mesh for the optics, 92 bands, k·p interpolation between the k-points): 87 s on 4 vCPUs (AMD EPYC)."]}}